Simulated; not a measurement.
{"formula": "In4SeS5", "space_group": "Pmmn", "property": "relaxed structure and formation energy", "method": {"name": "r²SCAN+rVV10", "program": "dft", "known_error": "On compounds with a large volume per atom in our tests, it missed measured formation enthalpies by 0.06 eV per atom and volumes by 1.7% on average. Its competing phases and elements may have used any of our builds. Put on one zero, their energies agreed within 0.13 meV per atom in nine of ten, but about one magnetic run in fifty ended in another state."}, "notes": ["A learned potential took the relaxation's first steps, and DFT finished it. No distortion of lower symmetry was looked for, except any that an order of spins or orbitals brings, so the crystal may be unstable against one.", "The hull is built from a list of measured and predicted phases of these elements, in the same method. Most of those were relaxed by a learned potential and then loosely by DFT, which in a few left the potential's cell as it was.", "A label such as In1 counts that element's sites, in the structure's order.", "The formation energy is relative to fcc In, trigonal Se and orthorhombic S₈.", "Our list of phases has no other structure of this formula, so none was compared."], "caution": "Some of these results are doubtful; see the notes after them.", "values": {"formation_energy_eV_per_atom": -0.687, "energy_above_hull_meV_per_atom": 69, "cohesive_energy_eV_per_atom": 3.55, "band_gap_eV": 0.8, "gap_is_direct": true, "least_direct_gap_eV": 0.8, "density_g_per_cm3": 4.77, "volume_Å3_per_atom": 24.31, "magnetic_order": "none", "dimensions_of_bonding": 3, "is_polar": false, "nearest_neighbours_Å": {"In–S": 2.47, "In–Se": 2.58}, "neighbours": {"In1": "5 S (4 at 2.55 and 1 at 2.82 Å) and 1 Se at 3.00 Å", "In2": "3 S (2 at 2.47 and 1 at 2.50 Å) and 1 Se at 2.58 Å [InS₃Se tetrahedron, angles 100 to 116°]", "Se": "4 In (2 at 2.58 and 2 at 3.00 Å, the nearest two 97° apart)", "S1": "4 In (2 at 2.50 and 2 at 2.82 Å, the nearest two 102° apart)", "S2": "3 In (1 at 2.47 and 2 at 2.55 Å)"}, "shortest_distances_of_other_pairs_Å": {"In–In": 3.86}, "lowest_mixture_of_other_formulas": [{"formula": "In2S3", "space_group": "I4_1/amd", "share_of_atoms": 0.833, "formation_energy_eV_per_atom": -0.772, "structure_is_from": "the Materials Project"}, {"formula": "In2Se3", "space_group": "I4_1/amd", "share_of_atoms": 0.167, "formation_energy_eV_per_atom": -0.674, "structure_is_by_analogy": true}], "energy_above_that_mixture_meV_per_atom": 69}, "structure": {"origin_choice": 2, "cell": {"a": 7.76, "b": 10.235, "c": 6.12}, "sites": [["In", "4e", 0.25, 0.5095, 0.0135], ["In", "4f", 0.0015, 0.25, 0.5058], ["Se", "2a", 0.25, 0.25, 0.7854], ["S", "2b", 0.25, 0.75, 0.2382], ["S", "8g", 0.004, 0.5639, 0.7522]], "relaxed_in": "r²SCAN+rVV10", "before_relaxation": {"source": "a calculated one from the Alexandria database", "space_group": "Pmmn", "origin_choice": 2, "cell": {"a": 7.863, "b": 10.436, "c": 6.195}, "sites": [["In", "4e", 0.25, 0.5091, 0.0143], ["In", "4f", 0.0007, 0.25, 0.4994], ["Se", "2a", 0.25, 0.25, 0.7781], ["S", "2b", 0.25, 0.75, 0.2449], ["S", "8g", 0.0045, 0.5623, 0.7525]]}}, "notes_on_the_results": {"notes": ["Through its 1 Se and 5 S, In1 shares edges with 2 In, and corners with 10 In (In–S/Se–In 108 to 126°). Through its 1 Se and 3 S, In2 shares corners with 10 In (In–Se/S–In 97 to 126°).", "No moments survive from a start with parallel spins.", "The band gap is direct, at Γ.", "At its size, the gap in r²SCAN+rVV10 is typically 20 to 40% too narrow, by our tests, and can be under half the real one."]}, "run_times": {"relaxation_and_ground_state": ["The learned potential PET-MAD, first guess at the structure, which DFT may not use (20 atoms): 14 s on 4 vCPUs (AMD EPYC).", "r²SCAN+rVV10 single point (20 atoms, 24 k-points, spin-polarised): 20 s on 4 vCPUs (AMD EPYC).", "r²SCAN+rVV10 single point (20 atoms, 72 k-points): 10 s on 16 vCPUs (AMD EPYC).", "r²SCAN+rVV10 relaxation (20 atoms, 54 k-points, 6 steps): 16 s on 16 vCPUs (AMD EPYC).", "r²SCAN+rVV10 single point with band energies, 2 runs (20 atoms, 48 k-points): 7 s (bands at 4 k-points) and 16 s (bands at 72 k-points) on 16 vCPUs (AMD EPYC).", "Together these used 15 vCPU-minutes."]}}